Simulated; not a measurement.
{"material": "amorphous SiO₂/largely crystalline HfO₂ with an oxide layer of 50% Sr and 50% V", "family": "dipole layers between amorphous silica and largely crystalline hafnia", "design": {"dopant": "V", "codopant": "Sr", "share": 50}, "added_cations_1e14_per_cm2": {"Sr": 3.63, "V": 3.63}, "method": "Learned potentials made this structure. NEP89 quenched the two films, and PET-MAD relaxed them, and then, with every mass set to 25 u, melted the middle of the stack at 5000 K, held it at 3200 K for 4.5 ps, cooled it to 1400 K in 9 ps and then to 100 K, and relaxed it. r²SCAN at 500 eV (PAW, Γ point, dipole correction) then relaxed it for up to 12 steps, towards 0.12 eV/Å. Atoms tagged 0 stayed where the potentials put them, and those tagged 2 moved as one body. The undoped stacks' and crystalline oxides' values were calculated beforehand in the DFT code, with the same PAW files. A threshold shift is the vacuum step of a blank, which is the same stack with a layer of HfO₂, less this stack's.", "check_against_measurements": "This method missed its check: for six elements, differences between mean shifts were 0.32 V off, where 0.25 was allowed and predicting no change gives 0.44. That supports a large change's direction, and not its size. The other quantities are unchecked. Measured with Sr alone, in other stacks: the most negative of five caps of unknown dose (Kirsch et al., Applied Physics Letters, 2008), whose shifts were 0.25 to 0.6 V in size (Sivasubramani et al., VLSI Symposium 2007). No measured shift was compared for V.", "limits": "There is no silicon channel, gate metal or fixed charge, and the layer was put at the interface by hand. The potentials have no explicit long-range electrostatics. PET-MAD's energies favour large dipoles more than r²SCAN's do, so it probably exaggerates differences between layers. The slab's free faces can set its gap. The melt's height is fixed by an assumed volume for each oxide, which the added thickness mostly repeats.", "note": "This is one small glass. Its step scatters from glass to glass by 0.6 to 1.2 V, depending on the layer, so only the mean of many is a prediction. A state's shares are as the DFT code divides it among the atoms, and another division would give other shares.", "zero_of_the_shifts": "The blank only adds HfO₂ to HfO₂, which should shift nothing, yet its vacuum step lies 0.26 ± 0.05 V from that of the stack with no layer, for an unknown cause. So the zero of these shifts is unsure by about that much, and those from the blank were mostly more negative than the measured ones.", "threshold_shift_of_all_cells_V": {"mean": -0.648, "standard_error": 0.08, "cells": 126, "mean_from_the_stack_with_no_layer": -0.387}, "r2SCAN": {"vacuum_step_hafnia_less_silica_eV": -0.025, "slab_gap_eV": 2.111, "highest_filled_state_shares": {"O": 0.95, "Si": 0.0, "Hf": 0.04, "Sr": 0.0, "V": 0.0}, "lowest_empty_state_shares": {"O": 0.28, "Si": 0.01, "Hf": 0.01, "Sr": 0.0, "V": 0.71}, "threshold_shift_V": -0.951, "largest_force_left_eV_per_angstrom": 0.198, "dopants": {"Sr": {"effective_coordination_number": 5.02, "oxygen_bond_angstrom": 2.5, "share_of_its_oxygens_on_Si": 0.28, "share_of_its_oxygens_on_Hf": 0.44}, "V": {"effective_coordination_number": 3.71, "oxygen_bond_angstrom": 1.711, "share_of_its_oxygens_on_Si": 0.27, "share_of_its_oxygens_on_Hf": 0.4}}, "Si_O_Si_bridges": 43, "oxygens_on_one_Si": 9, "O_O_bonds": 0}, "structure_from_the_learned_potentials": {"cell_angstrom": [10.5, 10.5, 30.0], "elements": "O O O O O O Si O Si Si Si O O O O O Si Si Si O O O O O O Si Si Si O O O Si O O O O Si O O O O Si O O O O Si Si O O Si Si O O Si O O O O O Si Si Si Si O O O Si O O O Si O O Hf O O Hf O Hf O O O Hf O Hf O O O O Hf O Hf Hf Hf Hf O O O O O O Hf O O O Hf O Hf O O O O Hf O O Hf Hf O O O Hf O O Hf O Hf O O O Hf Hf O O O Hf Hf O O O O Hf O O Sr V O O O V O O Sr O O O O Sr O O O V O O V Sr", "tags": "1011100110110100010100100110001000010111100100001000111100111110010101012111221222212211122121112112112221111211222212122112211221112212211122211111111111111111111111", "positions_angstrom": [[7.642, 2.607, 9.999], [5.072, 6.774, 6.648], [4.822, 6.774, 10.233], [8.231, 4.32, 11.968], [1.162, 8.229, 12.076], [7.881, 7.636, 6.311], [1.552, 8.604, 6.654], [6.395, 8.497, 11.066], [3.952, 5.469, 9.927], [4.148, 9.952, 6.486], [8.322, 0.2, 11.921], [1.448, 5.742, 12.689], [2.979, 3.093, 6.556], [3.924, 1.716, 12.999], [3.766, 5.393, 8.378], [9.77, 1.144, 8.743], [4.413, 2.364, 6.787], [6.755, 5.916, 17.019], [8.202, 1.289, 9.147], [3.549, 4.559, 11.063], [1.189, 4.68, 8.137], [5.832, 3.13, 6.479], [1.968, 0.159, 12.299], [2.469, 7.542, 7.518], [9.342, 5.638, 5.59], [0.694, 6.714, 11.712], [3.556, 0.453, 12.074], [9.357, 4.074, 6.037], [6.7, 7.83, 8.503], [0.802, 9.751, 7.517], [1.159, 6.481, 10.108], [0.252, 5.694, 8.998], [4.373, 0.968, 5.939], [9.897, 6.681, 7.998], [2.63, 5.498, 6.055], [7.354, 6.119, 10.323], [3.447, 0.871, 8.94], [8.242, 1.754, 12.358], [0.72, 9.848, 10.079], [5.936, 3.14, 12.146], [9.555, 6.635, 11.732], [7.42, 2.819, 6.759], [1.883, 1.278, 8.757], [3.903, 4.234, 13.824], [0.444, 3.66, 5.949], [4.423, 2.023, 8.375], [1.805, 4.212, 6.681], [0.62, 0.262, 8.756], [7.207, 9.982, 12.845], [3.784, 10.035, 8.079], [9.432, 7.019, 6.458], [6.34, 7.835, 6.925], [4.499, 9.696, 12.455], [9.663, 4.856, 9.847], [6.368, 7.335, 10.001], [8.881, 0.422, 14.991], [8.34, 2.939, 5.351], [7.462, 1.465, 7.692], [5.769, 7.761, 13.582], [3.796, 0.7, 10.493], [4.824, 3.023, 13.362], [8.692, 5.49, 10.979], [5.968, 8.985, 12.568], [3.541, 6.37, 7.103], [8.438, 3.956, 7.435], [7.995, 0.111, 10.281], [2.795, 9.296, 5.781], [7.461, 2.944, 11.606], [5.598, 9.187, 6.361], [9.807, 10.14, 12.229], [0.24, 7.899, 5.914], [0.774, 9.747, 11.69], [7.825, 3.041, 22.631], [9.941, 8.006, 17.101], [2.416, 6.651, 20.469], [8.99, 3.009, 19.027], [7.824, 10.042, 22.632], [3.986, 1.287, 23.128], [1.161, 8.345, 20.936], [1.321, 6.536, 24.223], [7.868, 1.289, 24.588], [10.353, 6.538, 22.829], [10.352, 3.038, 22.831], [7.617, 2.994, 20.515], [2.615, 4.787, 24.599], [1.321, 3.036, 24.224], [1.255, 4.917, 20.516], [9.271, 6.471, 19.151], [8.97, 1.251, 20.921], [7.868, 4.788, 24.586], [6.575, 3.036, 24.218], [3.734, 8.36, 20.934], [9.238, 4.787, 23.116], [2.354, 3.041, 20.501], [5.013, 4.705, 19.366], [7.58, 10.004, 20.484], [0.175, 1.287, 24.644], [10.191, 1.209, 17.152], [10.294, 6.341, 15.014], [5.429, 1.286, 24.649], [1.199, 1.272, 20.77], [6.441, 1.24, 20.739], [1.321, 10.036, 24.224], [0.174, 4.788, 24.645], [2.575, 6.54, 22.642], [8.995, 4.716, 20.967], [10.268, 4.592, 19.203], [5.722, 4.614, 16.895], [5.011, 1.302, 19.268], [10.351, 10.036, 22.833], [8.959, 8.279, 20.982], [3.673, 10.078, 18.995], [5.099, 10.036, 22.836], [6.575, 6.535, 24.217], [2.616, 1.29, 24.6], [5.428, 8.285, 24.649], [4.936, 8.4, 19.194], [9.238, 1.287, 23.116], [3.734, 1.3, 20.948], [2.573, 3.041, 22.641], [7.826, 6.54, 22.631], [7.73, 6.487, 20.498], [0.392, 5.173, 17.261], [2.616, 8.289, 24.598], [3.988, 8.286, 23.126], [5.076, 1.668, 17.082], [10.319, 8.307, 19.352], [5.428, 4.786, 24.649], [7.867, 8.288, 24.586], [6.474, 4.828, 20.742], [2.309, 10.058, 20.549], [10.285, 1.261, 19.233], [0.174, 8.285, 24.646], [5.099, 3.036, 22.836], [3.458, 7.92, 14.942], [6.575, 10.035, 24.218], [9.239, 8.286, 23.116], [0.987, 10.014, 18.913], [6.237, 10.07, 18.826], [6.494, 8.169, 20.518], [5.1, 6.536, 22.834], [3.986, 4.786, 23.128], [2.573, 10.043, 22.642], [3.738, 4.735, 21.003], [3.782, 6.433, 12.924], [6.056, 2.821, 16.415], [0.997, 2.942, 18.957], [5.576, 9.767, 15.353], [5.749, 2.718, 14.727], [5.061, 8.23, 15.478], [6.549, 6.315, 18.6], [6.54, 7.185, 16.052], [7.815, 9.559, 16.716], [3.759, 3.071, 19.05], [4.018, 6.49, 19.176], [1.477, 7.217, 18.764], [8.936, 9.961, 18.986], [1.396, 4.414, 14.635], [7.682, 2.346, 16.526], [4.556, 8.234, 17.217], [10.198, 2.824, 14.86], [9.315, 1.782, 15.799], [8.265, 5.441, 16.697], [6.259, 3.011, 18.968], [9.824, 6.325, 16.562], [2.176, 8.766, 16.98]]}, "structure_after_r2SCAN": {"cell_angstrom": [10.5, 10.5, 30.0], "elements": "O O O O O O Si O Si Si Si O O O O O Si Si Si O O O O O O Si Si Si O O O Si O O O O Si O O O O Si O O O O Si Si O O Si Si O O Si O O O O O Si Si Si Si O O O Si O O O Si O O Hf O O Hf O Hf O O O Hf O Hf O O O O Hf O Hf Hf Hf Hf O O O O O O Hf O O O Hf O Hf O O O O Hf O O Hf Hf O O O Hf O O Hf O Hf O O O Hf Hf O O O Hf Hf O O O O Hf O O Sr V O O O V O O Sr O O O O Sr O O O V O O V Sr", "tags": "1011100110110100010100100110001000010111100100001000111100111110010101012111221222212211122121112112112221111211222212122112211221112212211122211111111111111111111111", "positions_angstrom": [[7.658, 2.597, 9.996], [5.072, 6.774, 6.648], [5.124, 6.412, 10.269], [8.17, 4.332, 11.947], [1.266, 8.177, 12.065], [7.881, 7.636, 6.311], [1.552, 8.604, 6.654], [6.128, 8.64, 10.886], [4.179, 5.194, 9.873], [4.148, 9.952, 6.486], [8.38, 0.15, 11.863], [1.817, 5.633, 12.51], [2.979, 3.093, 6.556], [3.886, 1.678, 13.028], [3.766, 5.393, 8.378], [9.77, 1.144, 8.743], [4.413, 2.364, 6.787], [7.091, 5.374, 16.847], [8.202, 1.289, 9.147], [3.755, 4.186, 10.913], [1.189, 4.68, 8.137], [5.832, 3.13, 6.479], [1.955, 0.138, 12.285], [2.469, 7.542, 7.518], [9.342, 5.638, 5.59], [0.904, 6.634, 11.711], [3.551, 0.41, 12.085], [9.357, 4.074, 6.037], [6.7, 7.83, 8.503], [0.802, 9.751, 7.517], [1.164, 6.506, 10.063], [0.252, 5.694, 8.998], [4.373, 0.968, 5.939], [9.897, 6.681, 7.998], [2.63, 5.498, 6.055], [7.671, 6.452, 10.465], [3.447, 0.871, 8.94], [8.481, 1.72, 12.273], [0.764, 9.822, 10.053], [6.072, 2.861, 12.237], [9.802, 6.433, 11.953], [7.42, 2.819, 6.759], [1.883, 1.278, 8.757], [4.188, 4.07, 13.91], [0.444, 3.66, 5.949], [4.423, 2.023, 8.375], [1.805, 4.212, 6.681], [0.62, 0.262, 8.756], [7.179, 10.015, 12.715], [3.784, 10.035, 8.079], [9.432, 7.019, 6.458], [6.34, 7.835, 6.925], [4.489, 9.687, 12.563], [9.684, 4.855, 9.877], [6.456, 7.366, 10.023], [9.158, -0.216, 14.814], [8.34, 2.939, 5.351], [7.462, 1.465, 7.692], [6.003, 7.628, 13.315], [3.802, 0.65, 10.495], [5.013, 2.783, 13.491], [8.817, 5.513, 11.083], [5.959, 8.978, 12.482], [3.541, 6.37, 7.103], [8.438, 3.956, 7.435], [8.006, 0.082, 10.233], [2.795, 9.296, 5.781], [7.56, 2.875, 11.618], [5.598, 9.187, 6.361], [9.809, 9.968, 12.145], [0.24, 7.899, 5.914], [0.813, 9.666, 11.662], [8.31, 2.244, 22.481], [10.431, 7.252, 16.973], [2.91, 5.856, 20.315], [9.444, 2.228, 18.869], [8.31, 9.245, 22.482], [4.472, 0.491, 22.979], [1.65, 7.543, 20.792], [1.806, 5.74, 24.074], [8.354, 0.493, 24.439], [10.838, 5.742, 22.68], [10.837, 2.241, 22.682], [8.088, 2.233, 20.339], [3.101, 3.99, 24.45], [1.807, 2.24, 24.074], [1.744, 4.123, 20.364], [9.74, 5.689, 19.008], [9.443, 0.484, 20.775], [8.354, 3.992, 24.437], [7.061, 2.239, 24.068], [4.226, 7.551, 20.776], [9.724, 3.991, 22.966], [2.814, 2.229, 20.365], [5.406, 3.868, 19.172], [8.051, 9.23, 20.371], [0.66, 0.49, 24.494], [10.437, 0.378, 17.024], [10.713, 5.58, 14.873], [5.914, 0.489, 24.5], [1.671, 0.465, 20.642], [6.915, 0.492, 20.568], [1.807, 9.239, 24.074], [0.66, 3.991, 24.496], [3.06, 5.744, 22.493], [9.462, 3.93, 20.819], [10.736, 3.804, 19.079], [6.121, 4.026, 16.993], [5.474, 0.463, 19.116], [10.836, 9.24, 22.683], [9.453, 7.487, 20.842], [4.164, 9.287, 18.86], [5.585, 9.24, 22.687], [7.06, 5.739, 24.068], [3.101, 0.493, 24.451], [5.913, 7.489, 24.499], [5.472, 7.574, 19.068], [9.724, 0.49, 22.967], [4.213, 0.504, 20.803], [3.059, 2.245, 22.491], [8.311, 5.744, 22.481], [8.204, 5.771, 20.346], [0.733, 4.36, 17.129], [3.102, 7.492, 24.448], [4.473, 7.49, 22.977], [5.59, 0.857, 16.952], [10.81, 7.511, 19.228], [5.914, 3.99, 24.499], [8.353, 7.492, 24.436], [6.975, 4.097, 20.391], [2.803, 9.261, 20.406], [10.748, 0.463, 19.115], [0.659, 7.489, 24.496], [5.585, 2.24, 22.687], [3.836, 7.625, 14.808], [7.061, 9.239, 24.069], [9.724, 7.49, 22.966], [1.459, 9.235, 18.772], [6.734, 9.266, 18.703], [6.959, 7.426, 20.502], [5.585, 5.739, 22.685], [4.472, 3.99, 22.978], [3.059, 9.246, 22.492], [4.217, 3.913, 20.846], [4.128, 6.159, 12.872], [6.454, 2.178, 16.472], [1.448, 2.133, 18.827], [6.173, 9.193, 15.438], [5.885, 2.324, 14.816], [5.454, 7.73, 15.401], [7.059, 6.084, 18.327], [6.726, 6.386, 15.639], [8.374, 8.85, 16.66], [4.203, 2.237, 18.883], [4.524, 5.679, 19.014], [1.965, 6.41, 18.619], [9.423, 9.156, 18.896], [1.703, 3.769, 14.094], [8.089, 1.84, 16.268], [4.957, 7.53, 17.08], [10.704, 2.032, 14.742], [9.693, 1.084, 15.651], [8.6, 4.894, 16.515], [6.723, 2.201, 18.704], [10.248, 5.578, 16.43], [2.573, 8.073, 16.852]]}, "run_times": ["melt and quench of 2 cells with the learned potential PET-MAD, 64 runs (166 atoms): 2,007 to 5,670 s each on 4 vCPUs (AMD EPYC, Intel Xeon).", "r²SCAN relaxation, 128 runs (166 atoms): 115 to 1,144 s each on 16 vCPUs (AMD EPYC, Intel Xeon).", "HSE06 single point, 4 runs (166 atoms): 723 to 1,045 s each on 16 vCPUs (AMD EPYC, Intel Xeon)."]}